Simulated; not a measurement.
{"formula": "K3PrTb2Te6", "space_group": "C2/m", "property": "relaxed structure and formation energy", "method": {"name": "r²SCAN+rVV10", "program": "our DFT code"}, "notes": ["A learned potential took the relaxation's first steps, and DFT finished it. No distortion of lower symmetry was looked for, except any that an order of spins or orbitals brings, so the crystal may be unstable against one.", "The values with spin–orbit coupling rest on a further run, with no atom moved. All the others leave it out. In our tests on six compounds, our DFT code and VASP differed by 0.01 eV per atom on average in the coupling's effect on the formation energy.", "The hull is built from a list of measured and predicted phases of these elements, in the same method. Most of those were relaxed by a learned potential and then loosely by DFT, which in a few left the potential's cell as it was.", "A label such as K1 counts that element's sites, in the structure's order.", "The formation energy is relative to bcc K, double hcp Pr, hcp Tb (taken without spin, though weak 5d moments would lower that metal by about 20 meV per atom in r²SCAN with 4f frozen) and trigonal Te.", "Our list of phases has no other structure of this formula, so none was compared.", "Pr and Tb are calculated as trivalent, with their 4f electrons held in the core, so those moments and levels are left out. Their PAW files are pslibrary's, regenerated with an added f projector that was set by agreement with VASP.", "Holding 4f in the core leaves false steps in formation energy from one lanthanide to the next. The energy above the hull mostly cancels these steps. A frozen 4f shell overstates the lanthanides' contraction. In our r²SCAN tests against measured cells, insulators' volumes were typically 2% too large with Pr or Nd and 1 to 2% too small with Dy to Tm, against 0.5% too large with Y, La or Lu.", "The gap in r²SCAN+rVV10 is typically 20 to 30% too narrow, by our tests.", "With spin–orbit coupling a gap in r²SCAN+rVV10 is usually too narrow, so it needn't be nearer the real one than the gap without.", "Its values with spin–orbit coupling are our DFT code's without it, plus the changes that VASP finds in r²SCAN, since our DFT code can't add it with our PAW files that hold 4f electrons in the core."], "values": {"formation_energy_eV_per_atom": -1.665, "energy_above_hull_meV_per_atom": 2, "band_gap_eV": 1.52, "gap_is_direct": false, "least_direct_gap_eV": 2.11, "density_g_per_cm3": 5.18, "volume_Å3_per_atom": 35.83, "magnetic_order_without_4f_moments": "none", "formation_energy_with_spin_orbit_eV_per_atom": -1.651, "band_gap_with_spin_orbit_eV": 1.22, "least_direct_gap_with_spin_orbit_eV": 1.98, "dimensions_of_bonding": 3, "is_polar": false, "nearest_neighbours_Å": {"Tb–Te": 3.11, "Pr–Te": 3.19, "K–Te": 3.44}, "neighbours": {"K1": "6 Te (2 at 3.44 and 4 at 3.51 Å) [KTe₆ octahedron, angles 80 to 100°]", "K2": "6 Te (2 at 3.46, 2 at 3.49 and 2 at 3.51 Å) [KTe₆ octahedron, angles 80 to 101°]", "Pr": "6 Te at 3.19 Å [PrTe₆ octahedron, angles 87 to 93°]", "Tb": "6 Te at 3.11 Å [TbTe₆ octahedron]", "Te1": "2 Tb at 3.11 Å, 1 Pr at 3.19 Å and 3 K (1 at 3.44 and 2 at 3.49 Å)", "Te2": "2 Tb at 3.11 Å, 1 Pr at 3.19 Å and 3 K (1 at 3.46 and 2 at 3.51 Å)"}, "lowest_mixture_of_other_formulas": [{"formula": "KTbTe2", "space_group": "R-3m", "share_of_atoms": 0.667, "formation_energy_eV_per_atom": -1.663, "structure_is_by_analogy": true}, {"formula": "KPrTe2", "space_group": "R-3m", "share_of_atoms": 0.333, "formation_energy_eV_per_atom": -1.675, "structure_is_from": "the Materials Project"}], "energy_above_that_mixture_meV_per_atom": 2}, "structure": {"cell": {"a": 7.826, "b": 13.556, "c": 8.517, "beta": 107.85}, "sites": [["K", "2a", 0, 0, 0], ["K", "4g", 0, 0.3361, 0], ["Pr", "2d", 0, 0.5, 0.5], ["Tb", "4h", 0, 0.1671, 0.5], ["Te", "4i", 0.2295, 0, 0.7141], ["Te", "8j", 0.2427, 0.3291, 0.7152]], "relaxed_in": "r²SCAN+rVV10", "before_relaxation": {"source": "a calculated one from the Alexandria database", "space_group": "C2/m", "cell": {"a": 7.895, "b": 13.677, "c": 8.659, "beta": 107.72}, "sites": [["K", "2a", 0, 0, 0], ["K", "4g", 0, 0.3354, 0], ["Pr", "2d", 0, 0.5, 0.5], ["Tb", "4h", 0, 0.167, 0.5], ["Te", "4i", 0.2289, 0, 0.7111], ["Te", "8j", 0.2414, 0.3294, 0.7116]]}}, "notes_on_the_results": {"notes": ["Through its 6 Te, Pr shares edges with 6 Tb. Through its 6 Te, Tb shares edges with 3 Pr and 3 Tb. That count leaves out K.", "No moments survive from a start with parallel spins.", "The band gap is indirect, from Γ to the zone-boundary point k = (0, 1, 0). The least direct gap lies at a point near k = (0, 0.84, 0). Here k is in the reciprocal axes of the conventional cell.", "In VASP's r²SCAN, the gap with spin–orbit coupling is 1.27 eV, against 1.56 eV without it. Its band edges weren't searched for again with spin–orbit coupling, so its gap with that may be too wide."], "on_the_method": {"known_error": "On compounds with a large volume per atom in our tests, it missed measured formation enthalpies by 0.06 eV per atom and volumes by 1.7% on average. Its competing phases and elements may have used any of our builds. Put on one zero, their energies agreed within 0.13 meV per atom in nine of ten, but about one magnetic run in fifty ended in another state."}}, "run_times": {"relaxation_and_ground_state": ["The learned potential PET-OMat, first guess at the structure, which DFT may not use (12 atoms): 6 s on 4 vCPUs (Intel Xeon).", "Our DFT code, r²SCAN+rVV10 single point (12 atoms, 3×3×3 k-mesh, spin-polarised): 62 s on 4 vCPUs (Intel Xeon).", "Our DFT code, r²SCAN+rVV10 relaxation, 2 runs (12 atoms): 18 s (100 k-points, 2 steps) and 19 s (3×3×3 k-mesh, 6 steps) on 16 vCPUs (Intel Xeon).", "Our DFT code, r²SCAN+rVV10 single point with band energies, 3 runs (12 atoms, 3×3×3 k-mesh): from 14 s (bands at 52 k-points) to 22 s (bands at 81 k-points) on 16 vCPUs (Intel Xeon), summing to 50 s."]}}